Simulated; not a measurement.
{"formula": "Rh4SiSb3", "space_group": "Pm", "property": "Bader charges", "method": {"name": "r²SCAN, with Bader's analysis of the density", "program": "our DFT code", "known_error": "In our tests on over 100 crystals, our DFT code's and VASP's mean charges of an element differed by 0.01 e in the median, and by about 0.3 e at most, in perchlorates, where our DFT code's match a calculation with all the electrons."}, "notes": ["Sites are numbered by element in the order of the structure's list, and are given only where an element's atoms differ by 0.05 e or more.", "A Bader charge is not an oxidation state: in a salt it's usually smaller, and in an alloy it also counts how the atoms share the space.", "Our own script averages the atoms' charges, and gives any maximum of the density on a bond between two like atoms of a non-metal or metalloid to those atoms.", "Electrons between the atoms, as in an electride, count as an atom's unless the density has a maximum there.", "The values leave out spin–orbit coupling."], "values": {"mean_charges_e": {"Rh": -0.54, "Si": 0.67, "Sb": 0.5}, "charges_of_unlike_sites_e": {"Rh1": -0.56, "Rh2": -0.53, "Rh3": -0.48, "Rh4": -0.59, "Sb1": 0.45, "Sb2": 0.49, "Sb3": 0.54}, "mean_basin_volumes_Å3": {"Rh": 17.4, "Si": 13.3, "Sb": 19.0}}, "structure": {"cell": {"a": 5.825, "b": 3.773, "c": 6.364, "beta": 90.47}, "sites": [["Rh", "1a", 0, 0, 0], ["Rh", "1a", 0.4854, 0, 0.8687], ["Rh", "1b", 0.0049, 0.5, 0.366], ["Rh", "1b", 0.4778, 0.5, 0.4581], ["Si", "1a", 0.2849, 0, 0.2666], ["Sb", "1a", 0.789, 0, 0.5794], ["Sb", "1b", 0.1823, 0.5, 0.7656], ["Sb", "1b", 0.6766, 0.5, 0.0902]], "relaxed_in": "r²SCAN", "starting_structure": "a calculated one from the Open Quantum Materials Database"}, "ground_state": {"method": "r²SCAN", "program": "our DFT code", "energy_above_hull_meV_per_atom": 59, "magnetic_order": "none"}, "run_times": {"this_property": ["Our DFT code, r²SCAN single point with Bader charges (8 atoms, 648 k-points): 29 s on 16 vCPUs (AMD EPYC)."]}}